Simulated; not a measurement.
{"step": "SiH3CH3* → SiH2CH3* + H*", "covered_by": "CH3*, 6 in the cell, or 3.8 a nm²", "face": "PtSi(011)", "about": "Part of a network of reactions for the thermal atomic layer deposition of PtSi on itself. The slab was cut from the crystal at rev-vdW-DF2's lattice (a = 5.657, b = 3.626, c = 5.967 Å), and is 8.2 Å thick, with its lowest 50% of atoms held and Si outermost. In rev-vdW-DF2 it had the lowest surface energy of 37 endings of 9 low-index faces that aren't polar, each in its smallest cell, at chemical potentials midway between those of the film's equilibria with its two neighbouring solids. In rev-vdW-DF2's tests of this slab with Cl, CO and an adatom, a finer k-mesh than the energies' moved an energy of adsorption by up to 0.02 eV (1.4%), and more held layers by 0.11 eV (9.7%), where the percentages are of those energies' mean size.", "method": "Plane-wave PAW DFT in our DFT code. rev-vdW-DF2 made the structures and vibrations, from starts that learned potentials proposed, and r²SCAN+rVV10, optB88-vdW and RPBE are single points on those structures. optB88-vdW is close kin to rev-vdW-DF2, so their agreement shows little. RPBE has no dispersion, so it binds large fragments too weakly, to the slab and to each other. A star marks what is adsorbed. Energies are electronic, with no zero-point energy unless they say so. PET-MAD ran with D3 dispersion. The slab is Pt48Si48, with its lowest 48 atoms held, in a cell of 1.58 nm² by 25 Å, with a dipole correction. Its k-mesh is 2×2 shifted for structures and 2×2 shifted for energies, which are extrapolated from a Gaussian smearing of 0.2 eV. Each energy had a search for lower electronic states. rev-vdW-DF2's also tested for a magnet, and the other methods have spin only where it found one. In a bond or a structure the slab's atoms are marked (s) and the layer's (l), and z is from the slab's highest atom under the layer alone. Atoms count as bonded within 1.22 times the sum of their covalent radii plus 0.1 Å, and hollows of different stacking aren't told apart. Wavenumbers are with the slab held still, so by the reduced mass the stretch of a bond to one of its atoms is too low, by up to about half where that atom is much the lighter. The layer is held still too, so the stretch of a heavy atom's bond to one of its light atoms can be several times too low. The layer's copies are spectators, and whatever the equation names is added to them. Every structure has that same count, which stay whole on the slab but are arranged anew, and its energy is taken against the layer alone, as its own search arranged it, which needn't be the lowest way. What is added can squeeze the spectators into the rest of a small cell, which can cost more than on a wide face at this coverage. Only a metal atom that is added, bare or in a complex, may bond to spectators, and not if one of its ligands is their like. Any other bond to one counts as another species, and so as another step. Whether such a layer would form, or last at a process's temperature, isn't tested here. Each reactant and product is at its lowest found, in a cell of its own with the whole layer. But SiH3CH3* was sought by landing the free molecule, so a lower form may lie behind a barrier. A path may pass through such a form, and the values still count from the given one.", "the_layer_alone_in_rev-vdW-DF2": {"copies_by_their_bonds": {"C to 1 Si": 6}}, "search": "The learned potential PET-MAD began 18 scans and 40 guesses with the bonds half made, tried tops in 112 further arrangements of the spectators, and refined the lowest. DFT tried 3 of its lowest paths, and a lower one may exist. Moves between sites, of the spectators too, are taken to be faster than the step.", "known_errors": ["Against 15 barriers of small molecules on Ru, Rh, Ir and NiAl, derived from measurements (three are those of functionals that match molecular beams, one of them RPBE), the mean absolute error was 0.41 eV (46% of the mean size) in rev-vdW-DF2, 0.50 (55%) in r²SCAN+rVV10, 0.35 (39%) in optB88-vdW and 0.16 (18%) in RPBE. On average rev-vdW-DF2 put the 7 from the gas 0.56 eV (77%) too low, the 5 splittings on the surface 0.29 eV (31%) too low and the 3 recombinations 0.28 eV (22%) too high. In rev-vdW-DF2, 29 differences between them of over 0.2 eV (0.87 on average) were 58% off, and 86% had the right sign. So rev-vdW-DF2 missed our pass mark (0.2 eV and 25%, with differences under 50% off and 85% right in sign). RPBE met it. Trends between faces are barely tested. No measured case had a halogen, a precursor or a large ligand, or was on Mo or a silicide.", "That check is of clean faces. Among spectators only two values were checked, water's binding among O on Ru and CO's barrier to burning among O on Rh (with 0.44 of a layer, against the measured 0.5), and the mean absolute error was 0.18 eV (20% of the mean size) in rev-vdW-DF2, 0.33 (37%) in r²SCAN+rVV10, 0.18 (21%) in optB88-vdW and 0.27 (30%) in RPBE. These are too few for a pass.", "A lower arrangement may exist. A fragment that is no step's reactant has seldom had such a start.", "Of 161 random states and tops on covered faces, a search twice as long from another seed found one lower by over 0.1 eV for 29 (18%), by 1.12 eV at most, and only a higher one for 25. It found one for 1 of the 2 that had none.", "In 14 random cases with no spin in the narrower cells, VASP's r²SCAN+rVV10 gave the saddles' heights over their two ends within 0.008 eV of this program's on average (1.0% of their mean size), and 0.04 eV at worst."], "outcome": "The top is a saddle that was converged on DFT's forces, with a negative curvature along its mode. DFT relaxations from its two sides gave the structures before and after it. Those could stop at 0.05 eV/Å, so either may be a shelf and no true minimum.", "top_above_the_reactants_eV": {"covered": {"rev-vdW-DF2": 0.53, "r²SCAN+rVV10": 0.4, "optB88-vdW": 0.63, "RPBE": 0.77, "range": "0.37 eV, 64% of their mean size (0.23 eV without RPBE)"}, "clean": {"rev-vdW-DF2": 0.35, "r²SCAN+rVV10": 0.23, "optB88-vdW": 0.45, "RPBE": 0.42}}, "top_above_the_free_molecule_eV": {"covered": {"rev-vdW-DF2": 0.2, "r²SCAN+rVV10": 0.06, "optB88-vdW": 0.21, "RPBE": 0.99, "range": "0.93 eV, 255% of their mean size (0.15 eV without RPBE)", "signs": "agree"}, "clean": {"rev-vdW-DF2": 0.04, "r²SCAN+rVV10": -0.1, "optB88-vdW": 0.06, "RPBE": 0.59}}, "top_above_the_products_eV": {"covered": {"rev-vdW-DF2": 1.8, "r²SCAN+rVV10": 1.97, "optB88-vdW": 1.84, "RPBE": 1.89, "range": "0.17 eV, 9% of their mean size (0.17 eV without RPBE)"}, "clean": {"rev-vdW-DF2": 1.7, "r²SCAN+rVV10": 1.9, "optB88-vdW": 1.74, "RPBE": 1.74}}, "reaction_energy_eV": {"covered": {"rev-vdW-DF2": -1.27, "r²SCAN+rVV10": -1.57, "optB88-vdW": -1.21, "RPBE": -1.12, "range": "0.45 eV, 35% of their mean size (0.36 eV without RPBE)", "signs": "agree"}, "clean": {"rev-vdW-DF2": -1.36, "r²SCAN+rVV10": -1.66, "optB88-vdW": -1.3, "RPBE": -1.32}}, "rise_of_the_top_from_the_clean_face_eV": {"rev-vdW-DF2": 0.15, "r²SCAN+rVV10": 0.15, "optB88-vdW": 0.14, "RPBE": 0.4, "range": "0.26 eV, 124% of their mean size (0.01 eV without RPBE)", "signs": "agree"}, "rates": {"about": "By transition-state theory, at kT/h over the highest in free energy of the top and the two sides, with no tunnelling, diffusion or count of equivalent paths. Where two fragments meet, a constant is per site, and is to be multiplied by both coverages. The adsorbate's atoms vibrate harmonically on a rigid slab, with imaginary modes and those under 50 cm⁻¹ raised to that, which understates the entropy of what is loosely bound. They leave out the layer's own vibrations and the entropy of its arrangements.", "°C": [200, 300, 400], "forward": {"rev-vdW-DF2_zero_point_change_to_the_top_eV": -0.05, "rev-vdW-DF2_prefactor_over_the_top_at_300_°C_per_s": "3.7e+11", "log10_rate_constant_per_s": {"rev-vdW-DF2": [6.5, 7.4, 8.0], "r²SCAN+rVV10": [7.9, 8.5, 9.0], "optB88-vdW": [5.4, 6.5, 7.2], "RPBE": [3.9, 5.2, 6.2], "range": [4.0, 3.3, 2.8], "range_without_RPBE": [2.5, 2.0, 1.8]}}, "backward": {"rev-vdW-DF2_zero_point_change_to_the_top_eV": -0.05, "rev-vdW-DF2_prefactor_over_the_top_at_300_°C_per_s": "1.0e+13", "log10_rate_constant_per_s": {"rev-vdW-DF2": [-5.7, -2.4, -0.1], "r²SCAN+rVV10": [-7.5, -3.9, -1.3], "optB88-vdW": [-6.1, -2.7, -0.4], "RPBE": [-6.7, -3.2, -0.8], "range": [1.8, 1.5, 1.2], "range_without_RPBE": [1.8, 1.5, 1.2]}}, "from_the_gas": {"about": "Of an ideal gas that is trapped at every collision, and then either leaves or takes this step, on 15 sites a nm². It assumes a free way to where the path begins, which may be a ready hole in the layer, so the real chance may be orders of magnitude lower.", "collisions_per_site_and_s_at_10_Pa": [12000.0, 11000.0, 10000.0], "log10_chance_per_collision_if_the_way_in_is_free": {"rev-vdW-DF2": [-5.3, -4.8, -4.5], "r²SCAN+rVV10": [-3.8, -3.6, -3.4], "optB88-vdW": [-5.4, -4.9, -4.5], "RPBE": [-13.7, -11.8, -10.4], "range": [9.9, 8.2, 7.0], "range_without_RPBE": [1.6, 1.3, 1.1]}}}, "in_rev-vdW-DF2": {"apart": {"SiH3CH3*": "it lies clear of the slab", "SiH2CH3*": "Si to 1 Si", "H*": "H to 1 Si"}, "along_the_path": {"before": {"eV_against_the_top_on_the_structures_mesh": -0.47, "parting_Si5–H7_Å": 1.5, "bonded": "it lies clear of the slab"}, "top": {"eV_against_the_top_on_the_structures_mesh": 0.0, "parting_Si5–H7_Å": 1.71, "bonded": "Si to 1 Si; H to 1 Si"}, "after": {"eV_against_the_top_on_the_structures_mesh": -0.99, "parting_Si5–H7_Å": 3.41, "bonded": "Si to 1 Si; H to 1 Pt"}}, "at_the_top": {"bonds_to_the_slab_Å": {"Si5–Si(s)": [2.59], "H7–Si(s)": [1.66]}, "own_bonds_Å": {"C1–H2": 1.1, "C1–H3": 1.1, "C1–H4": 1.1, "C1–Si5": 1.87, "Si5–H6": 1.49, "Si5–H7": 1.71, "Si5–H8": 1.5}, "bader_charge_e": -0.21, "bader_charges_e": {"C1": -0.73, "H2": 0.02, "H3": 0.04, "H4": 0.04, "Si5": 2.45, "H6": -0.64, "H7": -0.73, "H8": -0.65}, "work_function_eV": {"the_layer_alone": 4.23, "with_it": 4.01}, "wavenumbers_cm-1": "241i 50 70 86 133 168 316 471 585 674 708 815 876 882 935 1218 1376 1390 1416 2117 2159 2919 3005 3035", "to_the_nearest_spectators_Å": ["H3–H(l) 2.57", "H4–H(l) 2.82", "H4–C(l) 3.22"], "structure_Å": "C1 0.00 0.00 2.42; H2 0.37 -0.07 3.46; H3 -0.43 -0.96 2.12; H4 0.83 0.23 1.74; Si5 -1.29 1.35 2.36; H6 -0.73 2.71 2.63; H7 -2.52 1.97 1.35; H8 -2.37 1.02 3.35; Si(s) -2.02 1.38 -0.12; H(l) 0.55 -3.33 2.33; H(l) 3.43 1.12 2.35; C(l) 3.23 -1.92 1.80"}}, "notes": ["The two faces' tops are bound in unlike ways, so their difference includes a change of path.", "In RPBE the reactant lies above the free molecule at this structure, so barriers and rates from that state mean little there."], "run_times": ["a search for a fragment's layers with the learned potential PET-MAD (176 atoms): 6,573 s on 16 vCPUs (AMD EPYC).", "anneals by molecular dynamics, and relaxations with a learned potential, and not DFT (120 atoms): 118 s on one shared H100.", "relaxations with a learned potential, and not DFT (120 atoms): 1 s on one shared H100.", "rev-vdW-DF2 relaxation of a slab in our DFT code, 4 runs (120 atoms): 216 to 423 s each on 16 vCPUs (AMD EPYC).", "rev-vdW-DF2 single point on a slab in our DFT code, with a search for lower electronic states, 3 runs (120 to 128 atoms): 105 to 730 s each on 16 vCPUs (AMD EPYC, Intel Xeon).", "a search for a fragment's poses with the learned potential PET-MAD (104 atoms): 218 s on 16 vCPUs (AMD EPYC).", "a search for a step's saddles with the learned potential PET-MAD, 2 runs (104 to 128 atoms): 1,824 to 2,324 s each on 16 vCPUs (AMD EPYC, Intel Xeon).", "a search for a fragment's poses among spectators with the learned potential PET-MAD (128 atoms): 411 s on 16 vCPUs (AMD EPYC).", "rev-vdW-DF2 search for a saddle and its ends in our DFT code, with the learned potential PET-MAD choosing the steps (128 atoms): 2,332 s on 16 vCPUs (Intel Xeon).", "r²SCAN+rVV10 single point on a slab in our DFT code, with a search for lower electronic states, 2 runs (120 to 128 atoms): 239 to 294 s each on 16 vCPUs (AMD EPYC, Intel Xeon).", "optB88-vdW single point on a slab in our DFT code, with a search for lower electronic states, 2 runs (120 to 128 atoms): 70 to 86 s each on 16 vCPUs (AMD EPYC, Intel Xeon).", "RPBE single point on a slab in our DFT code, with a search for lower electronic states, 2 runs (120 to 128 atoms): 45 to 56 s each on 16 vCPUs (AMD EPYC, Intel Xeon).", "rev-vdW-DF2 force constants of an adsorbate by finite differences in our DFT code, 2 runs (128 atoms): 783 to 926 s each on 16 vCPUs (Intel Xeon)."]}